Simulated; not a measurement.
{"formula": "Mg3Al4Ge2", "space_group": "P-62m", "property": "optical response and colour of a metal", "method": {"name": "r²SCAN", "program": "dft", "known_error": "In our tests on 21 metals, its reflectance near 633 nm missed the measured one by 4 percentage points in the median, but by 19 to 28 in copper, TiN and AuAl₂, and in an earlier test by 38 in VN."}, "notes": ["The spectrum is that of independent particles, without local fields or spin–orbit coupling. The free electrons' damping isn't calculated, but taken as 0.1 eV. The transitions between bands are smeared by 0.1 eV, and their lifetimes, which would smooth peaks and dips, are left out.", "A reflectance is a flat surface's at normal incidence, and the colour is that of its mirror reflection in daylight. They and ε are means over polarisations. The film is free-standing and has that mean ε, and the sunlight is AM1.5G. The sphere is far smaller than the wavelength, and a value for a range is a mean over photon energy.", "The lowest plasmon is taken as the first energy at which ε₁ rises through zero with an ε₂ under 2, or under 5 if that zero is sharp. The strongest peak of energy loss can lie far higher. Over 8 eV ε₁ often grazes zero, so the plasmon can be many eV wide, and another zero could have counted. Its energy hasn't been tested against measurement."], "values": {"unscreened_plasma_energy_of_free_electrons_eV": 5.73, "least_unscreened_plasma_energy_over_polarisations_eV": 5.06, "polarisation_of_plasmon_and_onset": "along c", "lowest_plasmon_eV": 14.97, "interband_onset_eV": null, "reflectance_percent": {"450 nm": 70, "550 nm": 65, "633 nm": 65, "650 nm": 66}, "permittivity_at_633_nm": {"ε1": -3.9, "ε2": 46}, "interband_ε2": {"0.5 eV": 50, "0.75 eV": 19, "1 eV": 18, "1.25 eV": 32, "1.5 eV": 39, "2 eV": 44, "3 eV": 22, "5 eV": 4.0}, "plasmonic_quality_−ε1/ε2_at_633_nm": 0.09, "colour_CIELAB": {"L*": 84, "a*": 1, "b*": -4, "C*": 4}, "sunlight_absorbed_by_an_opaque_piece_percent": 33, "daylight_through_a_10_nm_film_percent": 10, "width_of_hyperbolic_range_eV": 0.0, "absorption_of_a_small_sphere_in_water_um2_per_um3": {"400 to 700 nm": 8.0, "700 to 1350 nm": 3.5}, "mean_interband_ε2_from_800_to_2500_nm": 28}, "structure": {"cell": {"a": 6.754, "c": 4.208}, "sites": [["Mg", "3f", 0.421, 0, 0], ["Al", "1a", 0, 0, 0], ["Al", "3g", 0.7529, 0, 0.5], ["Ge", "2d", "1/3", "2/3", 0.5]], "relaxed_in": "r²SCAN", "starting_structure": "a calculated one from the Alexandria database"}, "ground_state": {"method": "r²SCAN", "program": "dft", "energy_above_hull_meV_per_atom": 106, "magnetic_order": "none"}, "notes_on_the_results": {"notes": ["The free electrons' plasma energy is 5.73 eV (5.1 across c and 6.9 along c). The plasmon is given for light polarised along c, where the crystal conducts best. That polarisation's ε₁ first rises through zero at 1.20 eV, but with an ε₂ of 20 that is too damped to count as a plasmon. The lowest zero that is sharp, or has little loss, is the plasmon at 14.97 eV.", "Up to 8 eV, the mean ε₂ of the transitions between bands has a local peak of 45 at 1.9 eV. For light polarised along c, the ε₂ of the transitions between bands is already over 1 at 0.3 eV, the lowest energy that is looked at, so no onset is given. A clear window, in which it stays under 1 just above the plasmon, is looked for only where the plasmon lies under 5 eV.", "At 633 nm, by axis, ε is −3.8 + 61i across c and −4.1 + 14i along c. Depending on the polarisation, it reflects 71% across c and 54% along c, a contrast of 16 points by the unrounded values.", "Between 0.5 and 5 eV, a small sphere of it in water absorbs with its most prominent peak at 1.13 eV, where its cross-section for each volume is 4.3 μm² per μm³ and ε is −6.9 + 15i for the polarisation that absorbs most. By 5 eV that cross-section has risen further, to 53. The sphere's plasmon needs ε₁ near −3.5 and a small ε₂.", "From 2.08 eV to 2.70 eV, ε₁ is negative for one polarisation and positive for another, and that is the widest of several such stretches. But to count as hyperbolic it has to be larger in size than ε₂ in both, and no such range is 0.05 eV wide. Within that stretch it comes nearest at 2.32 eV, where ε is −18 + 41i across c and 5.1 + 19i along c."]}, "run_times": {"this_property": ["r²SCAN single point with independent-particle optics (9 atoms, 490 k-points, 85 bands, k·p interpolation between the k-points): 35 s on 4 vCPUs (AMD EPYC)."]}}